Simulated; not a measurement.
{"formula": "Zr4C3O", "space_group": "Cmmm", "property": "electron–phonon coupling and superconductivity", "method": {"name": "Harmonic phonons and their coupling to the electrons by linear response in r²SCAN, without spin–orbit coupling, and then the isotropic Eliashberg equations, with an assumed μ* of 0.13, the conventional value (arXiv:cond-mat/9604124), which we take at the phonons' root mean square energy", "program": "dft", "known_error": "In our tests on 39 superconductors it gave 0.3 to 5.5 times the measured transition temperature, and typically 1.3 times, on 20 its λ was typically 1.5 times the value inferred from experiment, and a few metals that hardly superconduct, or don't, got transitions of up to 12 K."}, "notes": ["The mesh of phonons stands for a supercell 11 Å wide. The electrons' smearing of 0.4 eV, with which the phonons were calculated, can hide a weak charge-density wave. For the sums over the Fermi surface, the phonons and their coupling were interpolated onto a much denser mesh.", "Our own script gets the gap at 0 K, which is Δ and not 2Δ, from the isotropic transition by Mitrović's fit, the coherence length from that gap, and the penetration depth from λ and the plasma energy, as means over directions for a crystal without defects."], "caution": "Some of these results are doubtful; see the notes after them.", "values": {"electron_phonon_coupling_lambda": 0.4, "lambda_by_the_element_that_moves": {"Zr": 0.2, "C": 0.14, "O": 0.05}, "three_lowest_branches_share_of_lambda_percent": 14, "most_strongly_coupled_share_of_the_zone_that_gives_half_of_lambda_percent": 43, "superconducting_temperature_K": 0.63, "superconducting_temperature_at_other_mu_star_K": {"0.10": 1.5, "0.16": 0.2}, "superconducting_temperature_anisotropic_K": 0.68, "superconducting_temperature_by_mcmillans_formula_K": 0.75, "superconducting_temperature_by_allen_and_dynes_formula_K": 0.76, "superconducting_gap_meV": 0.096, "london_penetration_depth_nm": 48, "coherence_length_nm": 1100, "sommerfeld_coefficient_with_phonon_enhancement_mJ_per_K2_per_mol_of_formula_units": 5.9, "states_of_both_spins_at_fermi_level_per_eV_per_atom": 0.22, "plasma_energy_eV": 4.9, "root_mean_square_fermi_speed_1e6_m_per_s": 0.73, "coupling_weighted_logarithmic_mean_phonon_energy_meV": 37, "coupling_weighted_root_mean_square_phonon_energy_meV": 47, "lambda_times_mean_square_phonon_energy_meV2": 870, "phonon_energy_below_which_half_of_lambda_lies_meV": 36, "highest_phonon_energy_meV": 81}, "structure": {"cell": {"a": 6.642, "b": 9.347, "c": 3.306}, "sites": [["Zr", "4g", 0.2611, 0, 0], ["Zr", "4j", 0, 0.2528, 0.5], ["C", "2c", 0.5, 0, 0.5], ["C", "4e", 0.25, 0.25, 0], ["O", "2d", 0, 0, 0.5]], "relaxed_in": "r²SCAN", "starting_structure": "a calculated one from the Alexandria database"}, "ground_state": {"method": "r²SCAN", "program": "dft", "energy_above_hull_meV_per_atom": 6, "magnetic_order": "none"}, "notes_on_the_results": {"notes": ["The anisotropic transition temperature is from equations that let the gap vary over the Fermi surface, and follow the density of states away from the Fermi level. At a quarter of that temperature, the middle 90% of the states at the Fermi level have gaps of 0.059 to 0.133 meV, a spread of 76% of their mean. With a transition under 1 K, that spread is unsure, and isn't among the values.", "With an eighth of the points on the mesh for the Fermi surface, λ comes out within 1%, and the transition within 0.1 K. The full mesh's density of states is within 3% of the converged one. The phonons' own mesh wasn't refined. At q = (0, 0, 0.5), q = (0, 1, 0.5) and q = (0.5, 0.5, 0) in the reciprocal axes of the cell that is given, where a distortion would double the primitive cell, the phonons are merely interpolated, so an instability there could be missed."]}, "run_times": {"this_property": ["r²SCAN single point, 2 runs (8 atoms): 6 s (96 k-points) and 17 s (864 k-points) on 4 vCPUs (Intel Xeon).", "r²SCAN relaxation (8 atoms, 384 k-points, 3 steps): 7 s on 4 vCPUs (AMD EPYC 9R45).", "r²SCAN DFPT electron–phonon coupling with its ground state, Boltzmann resistivity and Eliashberg equations (8 atoms, 324 k-points, 12-point q-mesh, 6,144-point fine k- and q-mesh): 55 min on 60 vCPUs (Intel Xeon).", "Together these used 55 vCPU-hours."]}}